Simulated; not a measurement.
{"formula": "ScHfNi2Al4", "space_group": "Amm2", "property": "plasma frequency and Fermi velocity", "method": {"name": "r²SCAN", "program": "The DFT code and BoltzTraP2 26.3.1", "known_error": "In our tests on 28 metals, its plasma frequencies missed the measured ones by 13% in the median and were mostly too high, most of all in the magnets Fe and FeSn, at 1.7 and 2.6 times the measured."}, "notes": ["BoltzTraP2 interpolated the bands from 285 irreducible k-points. The sums over the Fermi surface are at 300 K, without spin–orbit coupling. The plasma frequency is Drude's, unscreened. All electrons are taken to have one mean free path λ, which isn't calculated. Correlations that make electrons heavier are left out."], "values": {"plasma_frequency_eV": 3.36, "rms_fermi_velocity_1e5_m_per_s": 5.23, "resistivity_times_mean_free_path_1e-16_ohm_m2": 24.7, "lowest_plasma_frequency_eV": 1.73, "highest_plasma_frequency_eV": 4.03, "resistivity_times_mean_free_path_along_best_axis_1e-16_ohm_m2": 17.3, "resistivity_times_mean_free_path_along_worst_axis_1e-16_ohm_m2": 81.2}, "structure": {"cell": {"a": 6.523, "b": 4.016, "c": 9.461}, "sites": [["Sc", "2a", 0, 0, 0], ["Hf", "2b", 0.5, 0, 0.1358], ["Ni", "2a", 0, 0, 0.2756], ["Ni", "2b", 0.5, 0, 0.8599], ["Al", "4c", 0.2008, 0, 0.7124], ["Al", "4c", 0.301, 0, 0.4235]], "relaxed_in": "r²SCAN", "starting_structure": "a calculated one from the Open Quantum Materials Database"}, "ground_state": {"method": "r²SCAN", "program": "dft", "energy_above_hull_meV_per_atom": 1, "magnetic_order": "none"}, "notes_on_the_results": {"notes": ["The plasma frequency is 4.03 eV along b, 3.83 along c and 1.73 along a, with a root mean square of 3.36. On their own k-mesh, these sums have 0.25 states per eV and atom at the Fermi level.", "The resistivity times λ is 17.3 × 10⁻¹⁶ Ω m² along b, 19.5 along c and 81.2 along a, with a harmonic mean of 24.7."]}, "run_times": {"this_property": ["r²SCAN single point with band energies (8 atoms, 400 k-points, bands at 120 k-points): 28 s on 4 vCPUs (AMD EPYC).", "r²SCAN single point with band energies, 2 runs (8 atoms, 400 k-points): 9 s (bands at 285 k-points) and 15 s (bands at 320 k-points) on 16 vCPUs (AMD EPYC).", "BoltzTraP2, band interpolation and Boltzmann transport, 2 runs (8 atoms, 6 bands): 5 s (120 irreducible k-points) and 5 s (285 irreducible k-points) on 4 vCPUs (Intel Xeon).", "Together these used 8.9 vCPU-minutes."]}}